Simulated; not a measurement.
{"formula": "MnS", "space_group": "F-43m", "property": "the electronic and static permittivities, Born charges and optical vibrations at Γ", "method": {"name": "the dielectric response, starting from the crystal as relaxed in revPBE", "program": "our DFT code", "run_in": "revPBE", "as_run": ["Our DFT code calculated the response to a field and the vibrations at Γ by perturbation theory in revPBE, for the relaxed crystal, in its magnetic order and averaged over that order's domains."], "by_quantity": ["birefringence: revPBE, of the electrons alone, at long wavelengths; in size", "refractive index: revPBE, of the electrons alone, at long wavelengths"], "in_general": "Perturbation theory gives the electronic permittivity and, except in most magnets, the Born charges. Where it can't take the ground state's functional, another stands in. Harmonic vibrations give the ions' part. Against measurements, r²SCAN's electronic permittivity was typically 5% off (HSE06's 2%), at worst 31% high or 66% low, and the top frequency 3%. Across 120 crystals, r²SCAN's static permittivity was typically 4% off below 20, and 21% above. Our DFT code gives the electrons' response and force constants. A repeat uses VASP. Our own scripts take slopes where runs give only forces or Berry phases, impose symmetry and sum rules, find the modes, and apply Gonze and Lee's formulas."}, "notes": ["Our DFT code calculated the response to a field and the vibrations at Γ by perturbation theory in revPBE, for the relaxed crystal, in its magnetic order and averaged over that order's domains."], "structure": {"cell": {"a": 5.553}, "sites": [["Mn", "4a", 0, 0, 0], ["S", "4c", 0.25, 0.25, 0.25]], "relaxed_in": "revPBE", "starting_structure": "a measured one from the Crystallography Open Database"}, "values": {"electronic_permittivity": 8.14, "static_permittivity": 11.1, "refractive_index": 2.854, "birefringence": 0, "lowest_optical_vibration_at_Γ_in_cm⁻¹": 269, "highest_vibration_at_Γ_without_the_longitudinal_shift_in_cm⁻¹": 269, "highest_vibration_at_Γ_with_the_longitudinal_shift_in_cm⁻¹": 313}, "notes_on_the_results": {"notes": ["Electronic permittivity ε∞, with the ions held: 8.14. Well below the gap and above the vibrations, the mean gives a refractive index of 2.854.", "Born charges in e, as means over directions: Mn +1.93, S −1.93.", "Static permittivity, with the ions free and the cell held: 11.1. The ions' part comes from the vibration at 269 cm⁻¹, whose kinetic energy is 63% S and 37% Mn.", "Optical vibrations at Γ, without the longitudinal shift, in cm⁻¹: 269* (×3). Those marked * are infrared-active. With the field that a long polar wave brings, the highest frequency in any direction is 313 cm⁻¹."]}, "run_times": {"this_calculation": ["Our DFT code, revPBE DFPT Γ-point phonons, permittivity and Born charges with their ground state (8 atoms, 5×5×5 k-mesh, 6×6×6 k-mesh for the field's response in a reduced basis, spin-polarised): 2.2 min on 16 vCPUs (Intel Xeon)."]}}